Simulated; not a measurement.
{"formula": "La2Cd2SbPO2", "space_group": "P4mm", "property": "relaxed structure and formation energy", "method": {"name": "r²SCAN", "program": "dft", "known_error": "On compounds other than oxides and halides in our tests, it missed measured formation enthalpies by 0.06 eV per atom and volumes by 1.6% on average. Its competing phases and elements may have used any of our builds. Put on one zero, their energies agreed within 0.13 meV per atom in nine of ten, but about one magnetic run in fifty ended in another state."}, "notes": ["A learned potential took the relaxation's first steps, and DFT finished it. No distortion of lower symmetry was looked for, except any that an order of spins or orbitals brings, so the crystal may be unstable against one.", "The values with spin–orbit coupling rest on a further run, with no atom moved. All the others leave it out.", "The hull is built from a list of measured and predicted phases of these elements, in the same method. Most of those were relaxed by a learned potential and then loosely by DFT, which in a few left the potential's cell as it was.", "A label such as La1 counts that element's sites, in the structure's order.", "Our list of phases has no other structure of this formula, so none was compared.", "The gap in r²SCAN is typically 20 to 30% too narrow, by our tests.", "With spin–orbit coupling a gap in r²SCAN is usually too narrow, so it needn't be nearer the real one than the gap without."], "structure": {"cell": {"a": 4.263, "c": 9.474}, "sites": [["La", "1a", 0, 0, 0], ["La", "1b", 0.5, 0.5, 0.2401], ["Cd", "2c", 0.5, 0, 0.6474], ["Sb", "1a", 0, 0, 0.4409], ["P", "1b", 0.5, 0.5, 0.8227], ["O", "2c", 0.5, 0, 0.1211]], "relaxed_in": "r²SCAN", "before_relaxation": {"source": "a calculated one from the Open Quantum Materials Database", "space_group": "P4mm", "cell": {"a": 4.263, "c": 9.35}, "sites": [["La", "1a", 0, 0, 0], ["La", "1b", 0.5, 0.5, 0.2434], ["Cd", "2c", 0.5, 0, 0.6499], ["Sb", "1a", 0, 0, 0.4378], ["P", "1b", 0.5, 0.5, 0.8296], ["O", "2c", 0.5, 0, 0.1232]]}}, "values": {"formation_energy_eV_per_atom": -1.943, "energy_above_hull_meV_per_atom": 14, "cohesive_energy_eV_per_atom": 4.64, "band_gap_eV": 1.21, "gap_is_direct": true, "least_direct_gap_eV": 1.21, "density_g_per_cm3": 6.63, "volume_Å3_per_atom": 21.53, "magnetic_order": "none", "formation_energy_with_spin_orbit_eV_per_atom": -1.944, "band_gap_with_spin_orbit_eV": 1.06, "least_direct_gap_with_spin_orbit_eV": 1.06, "dimensions_of_bonding": 3, "is_polar": true, "nearest_neighbours_Å": {"La–O": 2.41, "Cd–P": 2.7, "Cd–Sb": 2.89}, "neighbours": {"La1": "4 O at 2.42 Å, 4 P at 3.45 Å and 4 La at 3.78 Å", "La2": "4 O at 2.41 Å, 4 Sb at 3.56 Å and 4 La at 3.78 Å", "Cd": "2 P at 2.70 Å, 2 Sb at 2.89 Å and 4 Cd at 3.01 Å", "Sb": "4 Cd at 2.89 Å and 4 La at 3.56 Å [1 more La at 4.18 Å]", "P": "4 Cd at 2.70 Å and 4 La at 3.45 Å", "O": "4 La (2 at 2.41 and 2 at 2.42 Å)"}, "shortest_distances_of_other_pairs_Å": {"La–Cd": 3.96}, "lowest_mixture_of_other_formulas": [{"formula": "LaCdPO", "space_group": "R-3m", "share_of_atoms": 0.5, "formation_energy_eV_per_atom": -1.994, "structure_is_from": "Alexandria"}, {"formula": "LaCdSbO", "space_group": "P4/nmm", "share_of_atoms": 0.5, "formation_energy_eV_per_atom": -1.918, "structure_is_from": "Alexandria"}], "energy_above_that_mixture_meV_per_atom": 14}, "notes_on_the_results": {"notes": ["Through its 4 P and 4 O, La1 shares faces with 4 La, edges with 4 La, and corners with 4 La. Through its 4 O, La2 shares edges with 4 La, and corners with 4 La (La–O–La 124°). That count leaves out Cd and Sb.", "The formation energy is relative to double hcp La, hcp Cd, rhombohedral Sb, black P (measured enthalpies usually start from red P or else from white P, which lies higher) and O₂ molecules.", "No moments survive from a start with parallel spins.", "The band gap is direct, at Γ."]}, "run_times": {"relaxation_and_ground_state": ["The learned potential PET-MAD, first guess at the structure, which DFT may not use (8 atoms): 13 s on 4 vCPUs (AMD EPYC).", "r²SCAN single point, 3 runs (8 atoms): from 12 s (75 k-points) to 17 s (216 k-points) on 4 vCPUs (Intel Xeon), summing to 42 s.", "r²SCAN relaxation (8 atoms, 64 k-points, 5 steps): 23 s on 4 vCPUs (Intel Xeon).", "r²SCAN single point with band energies, 2 runs (8 atoms, 64 k-points): 17 s (bands at 3 k-points) and 19 s (bands at 58 k-points) on 4 vCPUs (Intel Xeon).", "r²SCAN+SOC single point with band energies (8 atoms, 75 k-points, bands at 10 k-points): 49 s on 4 vCPUs (Intel Xeon).", "r²SCAN+SOC single point with band energies (8 atoms, 75 k-points, with a search for the band edges over many further k-points): 11 s on 16 vCPUs (Intel Xeon).", "Together these used 14 vCPU-minutes."]}}